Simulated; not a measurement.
{"material": "amorphous Si₀.₉Sc₀.₁O₁.₉₅ on Si", "family": "amorphous insulators on silicon, germanium and other cubic channels", "design": {"channel": "Si", "host": "Si", "guest": "Sc", "share": 0.1, "nitrogen": 0}, "what": "one periodic stack of amorphous Si₀.₉Sc₀.₁O₁.₉₅ and Si(001), with two interfaces", "formula": "Sc4O100Si127", "method": "A stack is periodic, with two abrupt interfaces on Si(001), and has no native oxide, interlayer, hydrogen or fixed charge. The insulator has just enough extra anions to take the electrons of the faces' cut bonds. The insulator was melted and quenched between the faces by the learned potential PET-MAD, with every mass set to 25 u, under restraints that keep the channel whole, its back bonds free of anions, the anions apart and the film unpolarised. Then r²SCAN relaxed it for up to about eight steps at one k-point, with the channel's inner planes held, and lined up the two sides by the potentials at their atoms. The insulator's edges are medians over 6 cells of the glass alone, which PET-MAD quenched and r²SCAN relaxed. They are from PBE0 with 1/ε∞ of exact exchange, in one snapshot of PET-MAD's zero-point and 300 K vibrations. The channel's edges are HSE06's at r²SCAN's lattice, with the valence edge raised as spin–orbit coupling raises r²SCAN's. The code is our DFT code, but for the channel's lattice and spin–orbit shift and the glass's ε∞, which are VASP's.", "check_against_measurements": {"summary": "This method failed its check, against internal photoemission from one group on 12 channels and photoemission from seven groups on silicon. Between channels, a change in the insulator's conduction edge over the channel's valence edge was 0.68 eV off (root mean square), where 0.5 was allowed and predicting no change gives 0.70. A change of insulator was 0.69 eV off for electrons, against 0.64, and 0.87 for holes, against 0.92. Without silica, both were about twice as far off as predicting no change. Against internal photoemission, the conduction edges of insulators other than silica lay 0.5 eV too low on silicon, on average, and 0.5 eV too high on germanium. Barriers for holes were 0.7 eV too high on average, and Al₂O₃'s and HfO₂'s on silicon 0.9 to 2.3 eV too high. Nine of the alloy channels weren't compared, SiGe among them. The channel's gap, which the barrier for electrons subtracts, is unchecked, as are the density, the permittivity and the bonds.", "properties": {}}, "caveats": ["The potential feels no long-range field, and it sets where the ions near the interface end up, and so the interface's dipole. Melting eight pairs again in r²SCAN moved their mean barriers by up to 0.7 eV, and the standard errors leave that out.", "A stack has a gap if r²SCAN gives it over 0.3 eV at its one k-point. The others are averaged in, and the mean is unsound if they are the majority.", "By our own rule, a cell is partly crystallised if its cations' strongest Bragg peak is over half a perfect crystal's. Glassy ones have 0.15 to 0.4 of it, and some lie between.", "The hybrid's gaps of these glasses can miss those of real films by about 2 eV either way. Silica's is 9.9 eV against a measured 8.9 (Afanas'ev and Stesmans, 2000)."], "against_photoemission": "This very pair wasn't compared. In the check's SiO₂ on Si, the insulator's conduction edge over the channel's valence edge is 0.11 eV below the median of 3 series of measurements (whose values span 0.2 eV), and the barrier for holes is 1.13 eV above the median of 5 series of measurements (whose values span 0.5 eV). This design may miss by another amount.", "this_stack": {"electron_barrier_ev": 1.601, "hole_barrier_ev": 6.405, "r2scan_gap_at_one_k_point_ev": 0.741}, "mean_of_all_stacks": {"electron_barrier_ev": 2.849, "hole_barrier_ev": 5.161, "percent_with_a_gap": 90.0}, "partly_crystallised": false, "strongest_bragg_peak_of_the_cations": 0.211, "mean_atom_of_the_channel_faces": {"bonds_to_insulator_anions": 2.0, "bonds_to_insulator_cations": 0.0, "bonds_along_the_face": 0.0, "share_with_under_four_bonds": 0.0}, "largest_force_left_ev_angstrom": 0.071, "quench_ps": 13.8, "structure_from_learned_potential": {"lattice_angstrom": [[10.88, 0.0, 0.0], [0.0, 10.88, 0.0], [0.0, 0.0, 31.975]], "sites_fractional": [["Si", 0.012, 0.0078, 0.4282], ["Si", 0.2299, 0.2082, 0.4281], ["Si", 0.0311, 0.5322, 0.4228], ["Si", 0.2338, 0.744, 0.417], ["Si", 0.562, 0.0225, 0.4322], ["Si", 0.7585, 0.2406, 0.4277], ["Si", 0.5202, 0.5388, 0.4285], ["Si", 0.7436, 0.7215, 0.4205], ["Si", 0.1339, 0.3701, 0.3872], ["Si", 0.388, 0.1129, 0.3898], ["Si", 0.1167, 0.8799, 0.3795], ["Si", 0.3844, 0.6335, 0.381], ["Si", 0.6296, 0.382, 0.3892], ["Si", 0.8822, 0.1242, 0.3829], ["Si", 0.6375, 0.8753, 0.3834], ["Si", 0.8787, 0.6144, 0.3782], ["Si", 0.0048, 0.2539, 0.3415], ["Si", 0.2558, 0.002, 0.3417], ["Si", 0.9973, 0.7503, 0.3384], ["Si", 0.2544, 0.4989, 0.3419], ["Si", 0.5016, 0.2513, 0.345], ["Si", 0.7553, 0.0027, 0.3401], ["Si", 0.5059, 0.7588, 0.3397], ["Si", 0.7466, 0.4934, 0.3396], ["Si", 0.125, 0.125, 0.2977], ["Si", 0.375, 0.375, 0.2977], ["Si", 0.125, 0.625, 0.2977], ["Si", 0.375, 0.875, 0.2977], ["Si", 0.625, 0.125, 0.2977], ["Si", 0.875, 0.375, 0.2977], ["Si", 0.625, 0.625, 0.2977], ["Si", 0.875, 0.875, 0.2977], ["Si", 0.0, 0.0, 0.2552], ["Si", 0.25, 0.25, 0.2552], ["Si", 0.0, 0.5, 0.2552], ["Si", 0.25, 0.75, 0.2552], ["Si", 0.5, 0.0, 0.2552], ["Si", 0.75, 0.25, 0.2552], ["Si", 0.5, 0.5, 0.2552], ["Si", 0.75, 0.75, 0.2552], ["Si", 0.125, 0.375, 0.2127], ["Si", 0.375, 0.125, 0.2127], ["Si", 0.125, 0.875, 0.2127], ["Si", 0.375, 0.625, 0.2127], ["Si", 0.625, 0.375, 0.2127], ["Si", 0.875, 0.125, 0.2127], ["Si", 0.625, 0.875, 0.2127], ["Si", 0.875, 0.625, 0.2127], ["Si", 0.0, 0.25, 0.1701], ["Si", 0.25, 0.0, 0.1701], ["Si", 0.0, 0.75, 0.1701], ["Si", 0.25, 0.5, 0.1701], ["Si", 0.5, 0.25, 0.1701], ["Si", 0.75, 0.0, 0.1701], ["Si", 0.5, 0.75, 0.1701], ["Si", 0.75, 0.5, 0.1701], ["Si", 0.125, 0.125, 0.1276], ["Si", 0.375, 0.375, 0.1276], ["Si", 0.125, 0.625, 0.1276], ["Si", 0.375, 0.875, 0.1276], ["Si", 0.625, 0.125, 0.1276], ["Si", 0.875, 0.375, 0.1276], ["Si", 0.625, 0.625, 0.1276], ["Si", 0.875, 0.875, 0.1276], ["Si", 0.9967, 0.0026, 0.0867], ["Si", 0.2505, 0.2507, 0.0837], ["Si", 0.0004, 0.4986, 0.0852], ["Si", 0.251, 0.7518, 0.084], ["Si", 0.5003, 0.9995, 0.084], ["Si", 0.749, 0.248, 0.0835], ["Si", 0.4968, 0.5029, 0.0832], ["Si", 0.7532, 0.7456, 0.0887], ["Si", 0.1234, 0.3804, 0.0408], ["Si", 0.3747, 0.121, 0.04], ["Si", 0.1182, 0.8768, 0.0455], ["Si", 0.3742, 0.6342, 0.0382], ["Si", 0.6222, 0.3714, 0.0411], ["Si", 0.873, 0.1186, 0.0412], ["Si", 0.6334, 0.8674, 0.047], ["Si", 0.8738, 0.6246, 0.0457], ["Si", 0.0186, 0.2286, 0.0024], ["Si", 0.2178, 0.0187, 0.0024], ["Si", 0.989, 0.7565, 0.0033], ["Si", 0.2657, 0.4893, 0.9973], ["Si", 0.4714, 0.2735, 0.9984], ["Si", 0.7778, 0.9565, 0.0023], ["Si", 0.5367, 0.7326, 0.0006], ["Si", 0.7324, 0.5196, 0.0034], ["O", 0.8672, 0.8616, 0.8681], ["O", 0.0528, 0.391, 0.6057], ["O", 0.6566, 0.0613, 0.5557], ["O", 0.9695, 0.6203, 0.6236], ["O", 0.2629, 0.4132, 0.5262], ["O", 0.2844, 0.6437, 0.5159], ["Si", 0.8212, 0.9359, 0.6885], ["Si", 0.6507, 0.9445, 0.5237], ["Si", 0.6397, 0.1231, 0.6854], ["O", 0.4522, 0.8092, 0.8414], ["O", 0.1688, 0.5642, 0.7305], ["O", 0.4447, 0.2772, 0.5854], ["O", 0.0138, 0.4211, 0.6843], ["Si", 0.3256, 0.8808, 0.8351], ["O", 0.9922, 0.4774, 0.9135], ["O", 0.4811, 0.0228, 0.9265], ["O", 0.0541, 0.5614, 0.5478], ["Si", 0.0168, 0.53, 0.8678], ["O", 0.4915, 0.2522, 0.9479], ["Sc", 0.065, 0.1458, 0.7183], ["O", 0.955, 0.4599, 0.831], ["O", 0.8839, 0.8593, 0.9869], ["Si", 0.588, 0.9221, 0.9331], ["O", 0.3314, 0.9073, 0.6613], ["O", 0.2783, 0.9629, 0.874], ["Si", 0.2036, 0.9105, 0.9151], ["O", 0.6425, 0.4099, 0.5992], ["O", 0.686, 0.1476, 0.7313], ["Si", 0.2169, 0.7767, 0.5065], ["O", 0.5048, 0.0596, 0.6835], ["O", 0.1195, 0.1105, 0.4359], ["O", 0.6309, 0.2413, 0.6541], ["O", 0.676, 0.7358, 0.827], ["O", 0.2161, 0.7622, 0.9079], ["O", 0.7992, 0.4491, 0.7554], ["O", 0.9798, 0.1797, 0.7765], ["Si", 0.4969, 0.417, 0.5877], ["O", 0.238, 0.1898, 0.5575], ["Si", 0.3514, 0.1596, 0.5886], ["O", 0.2401, 0.3345, 0.8864], ["O", 0.7176, 0.468, 0.6769], ["O", 0.8809, 0.8333, 0.6575], ["Si", 0.7746, 0.1944, 0.8756], ["O", 0.874, 0.1971, 0.5508], ["Si", 0.9889, 0.3243, 0.6453], ["O", 0.4368, 0.4942, 0.6271], ["Si", 0.2034, 0.2796, 0.5178], ["O", 0.6426, 0.8866, 0.8883], ["O", 0.2777, 0.0565, 0.7157], ["O", 0.3806, 0.3631, 0.8187], ["Si", 0.1461, 0.4241, 0.7095], ["O", 0.846, 0.7815, 0.4502], ["O", 0.2889, 0.8659, 0.5397], ["O", 0.5479, 0.8519, 0.5449], ["O", 0.9629, 0.9593, 0.4727], ["O", 0.3127, 0.1464, 0.6387], ["Si", 0.9509, 0.7021, 0.6652], ["O", 0.5329, 0.7738, 0.6789], ["O", 0.8693, 0.6851, 0.5188], ["Si", 0.502, 0.1591, 0.9087], ["Si", 0.3042, 0.5308, 0.6432], ["O", 0.7937, 0.4641, 0.9609], ["Si", 0.9502, 0.9787, 0.8802], ["O", 0.521, 0.8082, 0.9566], ["O", 0.6333, 0.6341, 0.4415], ["O", 0.2754, 0.236, 0.4759], ["Si", 0.0834, 0.113, 0.8048], ["O", 0.1235, 0.1291, 0.988], ["O", 0.3671, 0.3785, 0.9996], ["Si", 0.7713, 0.5393, 0.7179], ["Si", 0.9076, 0.295, 0.5149], ["O", 0.6614, 0.6328, 0.7302], ["Si", 0.1981, 0.6961, 0.7096], ["Si", 0.4811, 0.4671, 0.8356], ["Si", 0.1596, 0.7049, 0.8662], ["O", 0.6203, 0.4246, 0.8368], ["O", 0.0194, 0.0286, 0.8387], ["O", 0.7417, 0.035, 0.6582], ["Sc", 0.8016, 0.0904, 0.7752], ["O", 0.3417, 0.962, 0.7927], ["O", 0.0574, 0.287, 0.5096], ["Si", 0.9365, 0.5558, 0.5161], ["O", 0.416, 0.7764, 0.6034], ["Si", 0.2843, 0.471, 0.8995], ["Si", 0.2544, 0.9527, 0.7527], ["Si", 0.3067, 0.2629, 0.8474], ["Si", 0.3612, 0.5179, 0.513], ["Si", 0.7072, 0.3659, 0.6421], ["O", 0.2604, 0.953, 0.9586], ["O", 0.1414, 0.6313, 0.4299], ["O", 0.2003, 0.1891, 0.822], ["O", 0.7306, 0.9674, 0.812], ["Si", 0.7294, 0.8645, 0.848], ["O", 0.6441, 0.1468, 0.4366], ["O", 0.8642, 0.0909, 0.8954], ["O", 0.7187, 0.8701, 0.7182], ["O", 0.6952, 0.9875, 0.9609], ["O", 0.883, 0.6287, 0.7023], ["O", 0.1834, 0.5505, 0.8683], ["O", 0.4722, 0.5002, 0.5473], ["O", 0.0687, 0.7896, 0.5078], ["O", 0.5778, 0.9687, 0.4794], ["Sc", 0.788, 0.4012, 0.8142], ["O", 0.4128, 0.0251, 0.5808], ["O", 0.817, 0.3275, 0.8938], ["O", 0.791, 0.8964, 0.5206], ["O", 0.0139, 0.6795, 0.8629], ["O", 0.9559, 0.2821, 0.9598], ["O", 0.8632, 0.4313, 0.5308], ["O", 0.4754, 0.5924, 0.8073], ["O", 0.9099, 0.0137, 0.7187], ["O", 0.7848, 0.2143, 0.8251], ["O", 0.2476, 0.8097, 0.7371], ["O", 0.3184, 0.6664, 0.6733], ["O", 0.1566, 0.3004, 0.7348], ["Si", 0.6109, 0.7687, 0.7226], ["O", 0.2559, 0.4275, 0.6741], ["O", 0.4078, 0.1786, 0.8702], ["Si", 0.4156, 0.8812, 0.5652], ["O", 0.0686, 0.6759, 0.9737], ["O", 0.272, 0.814, 0.4605], ["Si", 0.0668, 0.5376, 0.5962], ["O", 0.4203, 0.502, 0.8822], ["O", 0.125, 0.0116, 0.7678], ["O", 0.0591, 0.9466, 0.9125], ["O", 0.6286, 0.6188, 0.9882], ["O", 0.4333, 0.5014, 0.4687], ["O", 0.0869, 0.7428, 0.6816], ["Si", 0.8889, 0.3873, 0.9333], ["Sc", 0.7718, 0.1315, 0.5917], ["O", 0.8422, 0.3079, 0.6318], ["O", 0.6374, 0.1678, 0.8896], ["O", 0.032, 0.1906, 0.6595], ["O", 0.2173, 0.7765, 0.8268], ["Si", 0.409, 0.7854, 0.6528], ["O", 0.2068, 0.5754, 0.6095], ["O", 0.525, 0.7929, 0.763], ["Si", 0.3612, 0.0492, 0.6727], ["Si", 0.5354, 0.7281, 0.8093], ["Si", 0.9095, 0.8235, 0.4954], ["O", 0.258, 0.5094, 0.9463], ["O", 0.9784, 0.5139, 0.4695], ["O", 0.8362, 0.2694, 0.4706]]}, "structure_after_r2scan": {"lattice_angstrom": [[10.88, 0.0, 0.0], [0.0, 10.88, 0.0], [0.0, 0.0, 31.975]], "sites_fractional": [["Si", 0.0091, 0.0082, 0.4267], ["Si", 0.2266, 0.2067, 0.4267], ["Si", 0.029, 0.5311, 0.4215], ["Si", 0.2305, 0.7423, 0.4164], ["Si", 0.5582, 0.0214, 0.4302], ["Si", 0.7531, 0.2386, 0.4261], ["Si", 0.5184, 0.5392, 0.4272], ["Si", 0.7403, 0.721, 0.4189], ["Si", 0.1319, 0.3688, 0.3868], ["Si", 0.3855, 0.1129, 0.389], ["Si", 0.1145, 0.8785, 0.3794], ["Si", 0.3821, 0.6334, 0.3807], ["Si", 0.6268, 0.3813, 0.3889], ["Si", 0.8793, 0.124, 0.3824], ["Si", 0.6352, 0.8755, 0.3826], ["Si", 0.877, 0.6142, 0.3776], ["Si", 0.0032, 0.2528, 0.341], ["Si", 0.254, 0.0006, 0.3412], ["Si", 0.9964, 0.7492, 0.3379], ["Si", 0.2529, 0.4985, 0.3415], ["Si", 0.5011, 0.2506, 0.3442], ["Si", 0.7542, 0.0018, 0.3394], ["Si", 0.5045, 0.7577, 0.3392], ["Si", 0.7454, 0.4924, 0.3393], ["Si", 0.125, 0.125, 0.2977], ["Si", 0.375, 0.375, 0.2977], ["Si", 0.125, 0.625, 0.2977], ["Si", 0.375, 0.875, 0.2977], ["Si", 0.625, 0.125, 0.2977], ["Si", 0.875, 0.375, 0.2977], ["Si", 0.625, 0.625, 0.2977], ["Si", 0.875, 0.875, 0.2977], ["Si", 0.0, 0.0, 0.2552], ["Si", 0.25, 0.25, 0.2552], ["Si", 0.0, 0.5, 0.2552], ["Si", 0.25, 0.75, 0.2552], ["Si", 0.5, 0.0, 0.2552], ["Si", 0.75, 0.25, 0.2552], ["Si", 0.5, 0.5, 0.2552], ["Si", 0.75, 0.75, 0.2552], ["Si", 0.125, 0.375, 0.2127], ["Si", 0.375, 0.125, 0.2127], ["Si", 0.125, 0.875, 0.2127], ["Si", 0.375, 0.625, 0.2127], ["Si", 0.625, 0.375, 0.2127], ["Si", 0.875, 0.125, 0.2127], ["Si", 0.625, 0.875, 0.2127], ["Si", 0.875, 0.625, 0.2127], ["Si", 0.0, 0.25, 0.1701], ["Si", 0.25, 0.0, 0.1701], ["Si", 0.0, 0.75, 0.1701], ["Si", 0.25, 0.5, 0.1701], ["Si", 0.5, 0.25, 0.1701], ["Si", 0.75, 0.0, 0.1701], ["Si", 0.5, 0.75, 0.1701], ["Si", 0.75, 0.5, 0.1701], ["Si", 0.125, 0.125, 0.1276], ["Si", 0.375, 0.375, 0.1276], ["Si", 0.125, 0.625, 0.1276], ["Si", 0.375, 0.875, 0.1276], ["Si", 0.625, 0.125, 0.1276], ["Si", 0.875, 0.375, 0.1276], ["Si", 0.625, 0.625, 0.1276], ["Si", 0.875, 0.875, 0.1276], ["Si", 0.9966, 0.002, 0.0858], ["Si", 0.2507, 0.2508, 0.0839], ["Si", 0.9997, 0.5005, 0.0848], ["Si", 0.2484, 0.753, 0.0836], ["Si", 0.4988, 0.0003, 0.0847], ["Si", 0.7483, 0.2497, 0.0841], ["Si", 0.4962, 0.5025, 0.0838], ["Si", 0.7542, 0.7451, 0.0884], ["Si", 0.1237, 0.3795, 0.0409], ["Si", 0.3746, 0.1217, 0.0399], ["Si", 0.1149, 0.8748, 0.0431], ["Si", 0.3738, 0.6327, 0.0386], ["Si", 0.6214, 0.3727, 0.0417], ["Si", 0.87, 0.1222, 0.0412], ["Si", 0.6299, 0.8683, 0.0481], ["Si", 0.8762, 0.6283, 0.044], ["Si", 0.0173, 0.23, 0.0022], ["Si", 0.2159, 0.0217, 0.0029], ["Si", 0.9794, 0.7647, 0.9985], ["Si", 0.2704, 0.4834, 0.9984], ["Si", 0.4753, 0.2714, 0.9988], ["Si", 0.7682, 0.9637, 0.0035], ["Si", 0.5359, 0.732, 0.0019], ["Si", 0.7307, 0.522, 0.005], ["O", 0.8683, 0.8682, 0.8666], ["O", 0.0364, 0.4009, 0.606], ["O", 0.65, 0.0654, 0.5528], ["O", 0.9595, 0.6338, 0.622], ["O", 0.259, 0.4153, 0.5247], ["O", 0.2796, 0.6461, 0.5159], ["Si", 0.81, 0.9469, 0.6889], ["Si", 0.6448, 0.945, 0.5216], ["Si", 0.6281, 0.134, 0.6875], ["O", 0.4503, 0.8237, 0.8422], ["O", 0.1544, 0.5746, 0.7296], ["O", 0.4374, 0.2804, 0.5855], ["O", 0.9984, 0.4279, 0.6843], ["Si", 0.3203, 0.8892, 0.8352], ["O", 0.9825, 0.4825, 0.9124], ["O", 0.4769, 0.0161, 0.9208], ["O", 0.0464, 0.5639, 0.5466], ["Si", 0.01, 0.5382, 0.8677], ["O", 0.5104, 0.2385, 0.9497], ["Sc", 0.058, 0.1544, 0.7185], ["O", 0.948, 0.4683, 0.8305], ["O", 0.8724, 0.8694, 0.9861], ["Si", 0.5831, 0.9209, 0.9343], ["O", 0.322, 0.9156, 0.661], ["O", 0.2675, 0.9723, 0.8728], ["Si", 0.1989, 0.9184, 0.9154], ["O", 0.6323, 0.4129, 0.5998], ["O", 0.6768, 0.1499, 0.7337], ["Si", 0.2122, 0.7788, 0.5057], ["O", 0.4934, 0.0695, 0.6848], ["O", 0.1166, 0.1096, 0.4365], ["O", 0.6153, 0.2599, 0.6611], ["O", 0.6733, 0.7426, 0.8267], ["O", 0.2154, 0.7712, 0.9067], ["O", 0.793, 0.4598, 0.7541], ["O", 0.9747, 0.1883, 0.7764], ["Si", 0.4875, 0.4211, 0.5877], ["O", 0.2319, 0.1929, 0.5563], ["Si", 0.3436, 0.1635, 0.5879], ["O", 0.2293, 0.3436, 0.8872], ["O", 0.7221, 0.4806, 0.6737], ["O", 0.8723, 0.8481, 0.6567], ["Si", 0.7678, 0.2006, 0.8752], ["O", 0.8724, 0.1995, 0.5488], ["Si", 0.9756, 0.3303, 0.6452], ["O", 0.4245, 0.4978, 0.6269], ["Si", 0.1998, 0.282, 0.5157], ["O", 0.6483, 0.8776, 0.8918], ["O", 0.2655, 0.0636, 0.7153], ["O", 0.3757, 0.3717, 0.8205], ["Si", 0.1318, 0.4338, 0.7091], ["O", 0.8388, 0.7816, 0.45], ["O", 0.284, 0.8686, 0.5392], ["O", 0.5433, 0.8559, 0.5452], ["O", 0.9574, 0.9598, 0.4712], ["O", 0.3028, 0.1526, 0.6379], ["Si", 0.9417, 0.7158, 0.6638], ["O", 0.5205, 0.784, 0.6802], ["O", 0.864, 0.6872, 0.5181], ["Si", 0.5007, 0.1565, 0.908], ["Si", 0.2925, 0.5377, 0.6426], ["O", 0.7914, 0.4638, 0.9626], ["Si", 0.9459, 0.9868, 0.8808], ["O", 0.5151, 0.8087, 0.958], ["O", 0.6309, 0.6342, 0.4409], ["O", 0.273, 0.2368, 0.4746], ["Si", 0.078, 0.1236, 0.8055], ["O", 0.1213, 0.1305, 0.9872], ["O", 0.3707, 0.3748, 0.991], ["Si", 0.7663, 0.5496, 0.7162], ["Si", 0.9039, 0.2982, 0.5123], ["O", 0.6522, 0.6385, 0.7281], ["Si", 0.1871, 0.7053, 0.7086], ["Si", 0.474, 0.476, 0.8382], ["Si", 0.1554, 0.7119, 0.8661], ["O", 0.6145, 0.4353, 0.8375], ["O", 0.0132, 0.0413, 0.8395], ["O", 0.7285, 0.0465, 0.6594], ["Sc", 0.7959, 0.096, 0.7769], ["O", 0.3355, 0.9681, 0.7919], ["O", 0.0538, 0.291, 0.5081], ["Si", 0.9295, 0.5571, 0.5143], ["O", 0.4102, 0.7822, 0.6037], ["Si", 0.275, 0.4783, 0.9019], ["Si", 0.2449, 0.9603, 0.7529], ["Si", 0.2999, 0.2722, 0.8491], ["Si", 0.3569, 0.521, 0.5118], ["Si", 0.6985, 0.3706, 0.6424], ["O", 0.2596, 0.9598, 0.958], ["O", 0.1383, 0.6305, 0.4309], ["O", 0.1965, 0.1991, 0.8216], ["O", 0.7238, 0.975, 0.8143], ["Si", 0.7274, 0.8689, 0.8495], ["O", 0.642, 0.1439, 0.4382], ["O", 0.8558, 0.0962, 0.8952], ["O", 0.7097, 0.8765, 0.7182], ["O", 0.6811, 0.9971, 0.9627], ["O", 0.8753, 0.6442, 0.7015], ["O", 0.1773, 0.5576, 0.8692], ["O", 0.4649, 0.5041, 0.5474], ["O", 0.064, 0.7929, 0.508], ["O", 0.5717, 0.962, 0.4775], ["Sc", 0.7808, 0.4118, 0.8135], ["O", 0.406, 0.0289, 0.5809], ["O", 0.8065, 0.3313, 0.8954], ["O", 0.7874, 0.9002, 0.5212], ["O", 0.0102, 0.6868, 0.8607], ["O", 0.9588, 0.2851, 0.9586], ["O", 0.8572, 0.4325, 0.5295], ["O", 0.4676, 0.6027, 0.8104], ["O", 0.9008, 0.0228, 0.7189], ["O", 0.7832, 0.2252, 0.8248], ["O", 0.2363, 0.8183, 0.7364], ["O", 0.3076, 0.6743, 0.6726], ["O", 0.1453, 0.3108, 0.7346], ["Si", 0.6019, 0.7752, 0.723], ["O", 0.2409, 0.4367, 0.6736], ["O", 0.3975, 0.1884, 0.8733], ["Si", 0.4101, 0.8852, 0.5646], ["O", 0.0429, 0.6998, 0.9611], ["O", 0.2675, 0.8143, 0.4599], ["Si", 0.0547, 0.5462, 0.5952], ["O", 0.4121, 0.5078, 0.8846], ["O", 0.1171, 0.0192, 0.7689], ["O", 0.0549, 0.956, 0.9128], ["O", 0.6293, 0.6214, 0.9878], ["O", 0.4314, 0.5042, 0.4683], ["O", 0.0788, 0.7546, 0.6798], ["Si", 0.8847, 0.3897, 0.9341], ["Sc", 0.778, 0.1166, 0.587], ["O", 0.8299, 0.3045, 0.6318], ["O", 0.6284, 0.1665, 0.8832], ["O", 0.0251, 0.1989, 0.6595], ["O", 0.2162, 0.7806, 0.8263], ["Si", 0.3993, 0.7935, 0.6527], ["O", 0.1948, 0.5826, 0.609], ["O", 0.5189, 0.7978, 0.764], ["Si", 0.3509, 0.0575, 0.6726], ["Si", 0.5308, 0.7371, 0.811], ["Si", 0.9048, 0.8255, 0.4941], ["O", 0.2442, 0.5177, 0.9482], ["O", 0.9717, 0.5142, 0.4681], ["O", 0.8323, 0.2707, 0.4688]]}, "definitions": "The barrier for holes is the channel's valence edge less the insulator's, and that for electrons is the insulator's conduction edge less the channel's. By our own rule, the glass's valence edge passes over one filled level for every 20 anions, which in oxides usually puts it 0.2 to 0.7 eV under the highest, and with nitrogen can put it further. Its conduction edge passes over up to as many empty levels that are spread over fewer than ten atoms.", "run_times": ["r²SCAN and HSE06 on the channel's crystal in our DFT code (8 atoms): 26 s on 16 vCPUs (Intel Xeon).", "melt, quench and vibrations of the glass with PET-MAD, 6 runs (115 atoms): 929 to 3,135 s each on 4 vCPUs (AMD EPYC, Intel Xeon).", "r²SCAN relaxation of the glass in our DFT code, 6 runs (115 atoms): 183 to 496 s each on 16 vCPUs (AMD EPYC, Intel Xeon).", "levels of the glass in our DFT code, once with HSE06 and twice with dielectric-dependent PBE0, 6 runs (115 atoms): 244 to 432 s each on 16 vCPUs (AMD EPYC, Intel Xeon).", "melt and quench of the insulator on the channel with PET-MAD, 10 runs (231 atoms): 555 to 1,466 s each on 16 vCPUs (AMD EPYC, Intel Xeon).", "r²SCAN relaxation of the stack in our DFT code, 10 runs (231 atoms): 99 to 175 s each on 16 vCPUs (AMD EPYC, Intel Xeon)."]}